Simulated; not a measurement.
{"material": "amorphous SiO₂/largely crystalline HfO₂ with an oxide layer of 50% In and 50% Sn", "family": "dipole layers between amorphous silica and largely crystalline hafnia", "design": {"dopant": "Sn", "codopant": "In", "share": 50}, "added_cations_1e14_per_cm2": {"In": 3.63, "Sn": 3.63}, "method": "Learned potentials made this structure. NEP89 quenched the two films, and PET-MAD relaxed them, and then, with every mass set to 25 u, melted the middle of the stack at 5000 K, held it at 3200 K for 4.5 ps, cooled it to 1400 K in 9 ps and then to 100 K, and relaxed it. r²SCAN at 500 eV (PAW, Γ point, dipole correction) then relaxed it for up to 12 steps, towards 0.12 eV/Å. Atoms tagged 0 stayed where the potentials put them, and those tagged 2 moved as one body. The undoped stacks' and crystalline oxides' values were calculated beforehand in the DFT code, with the same PAW files. A threshold shift is the vacuum step of a blank, which is the same stack with a layer of HfO₂, less this stack's.", "check_against_measurements": "This method missed its check: for six elements, differences between mean shifts were 0.32 V off, where 0.25 was allowed and predicting no change gives 0.44. That supports a large change's direction, and not its size. The other quantities are unchecked. No measured shift was compared for In. No measured shift was compared for Sn.", "limits": "There is no silicon channel, gate metal or fixed charge, and the layer was put at the interface by hand. The potentials have no explicit long-range electrostatics. PET-MAD's energies favour large dipoles more than r²SCAN's do, so it probably exaggerates differences between layers. The slab's free faces can set its gap. The melt's height is fixed by an assumed volume for each oxide, which the added thickness mostly repeats.", "note": "This is one small glass. Its step scatters from glass to glass by 0.6 to 1.2 V, depending on the layer, so only the mean of many is a prediction. A state's shares are as the DFT code divides it among the atoms, and another division would give other shares.", "zero_of_the_shifts": "The blank only adds HfO₂ to HfO₂, which should shift nothing, yet its vacuum step lies 0.26 ± 0.05 V from that of the stack with no layer, for an unknown cause. So the zero of these shifts is unsure by about that much, and those from the blank were mostly more negative than the measured ones. This layer's mean shift is negative from the blank and positive from the stack with no layer, so the calculation doesn't show which way it moves a threshold.", "threshold_shift_of_all_cells_V": {"mean": -0.106, "standard_error": 0.069, "cells": 125, "mean_from_the_stack_with_no_layer": 0.149}, "r2SCAN": {"vacuum_step_hafnia_less_silica_eV": -1.895, "slab_gap_eV": 2.796, "highest_filled_state_shares": {"O": 0.96, "Si": 0.0, "Hf": 0.03, "Sn": 0.0, "In": 0.01}, "lowest_empty_state_shares": {"O": 0.58, "Si": 0.02, "Hf": 0.05, "Sn": 0.22, "In": 0.13}, "threshold_shift_V": 0.75, "largest_force_left_eV_per_angstrom": 0.44, "dopants": {"In": {"effective_coordination_number": 4.59, "oxygen_bond_angstrom": 2.129, "share_of_its_oxygens_on_Si": 0.18, "share_of_its_oxygens_on_Hf": 0.65}, "Sn": {"effective_coordination_number": 5.1, "oxygen_bond_angstrom": 2.057, "share_of_its_oxygens_on_Si": 0.26, "share_of_its_oxygens_on_Hf": 0.63}}, "Si_O_Si_bridges": 43, "oxygens_on_one_Si": 11, "O_O_bonds": 0}, "structure_from_the_learned_potentials": {"cell_angstrom": [10.5, 10.5, 29.0], "elements": "O O O O O O O O O Si O O Si Si O Si Si Si O O O O O O O Si O O O O O Si O O O O O O O O O O Si Si Si O Si O O O Si O O O Si Si O O Si Si Si O Si O Si Si O O Si O Si Si O Hf O O Hf Hf Hf O O Hf Hf O O O O Hf O O O O Hf Hf Hf Hf Hf O O O O Hf Hf O O O Hf O Hf O O O Hf Hf O O Hf O O Hf O Hf O O O Hf Hf O O O O O O Hf O O O O O O O O O O O Sn O O O In In O Sn O O Sn Sn O O O O In O O O In", "tags": "0110111011010100010100100010011100100001110011011111110100010000010011112111221212211112112211111122211222221222112122222212122111112212221211111111111111111111111111", "positions_angstrom": [[2.528, 2.356, 7.838], [2.315, 7.472, 11.102], [9.287, 3.197, 11.221], [9.384, 2.866, 5.565], [2.662, 1.16, 11.943], [2.517, 3.698, 12.57], [3.771, 7.854, 16.578], [5.701, 1.542, 8.224], [4.824, 1.844, 10.62], [2.313, 8.394, 9.775], [9.777, 0.232, 5.835], [0.252, 7.896, 13.073], [1.121, 2.605, 8.612], [8.486, 1.777, 11.101], [4.651, 5.591, 5.296], [5.046, 5.304, 8.45], [5.757, 1.38, 6.611], [9.964, 9.628, 9.87], [10.267, 6.33, 7.651], [7.712, 1.532, 12.509], [6.161, 8.542, 7.953], [0.676, 4.146, 8.456], [6.178, 8.832, 10.484], [8.3, 8.687, 6.284], [2.06, 7.514, 8.436], [2.782, 2.344, 6.22], [4.67, 10.243, 12.265], [6.246, 7.569, 5.51], [6.214, 5.723, 7.418], [9.472, 8.296, 10.748], [1.113, 9.523, 9.871], [8.849, 4.747, 11.23], [2.756, 3.814, 5.532], [6.211, 10.37, 6.136], [7.364, 2.147, 10.002], [10.495, 1.789, 7.771], [9.468, 9.701, 8.29], [2.093, 6.323, 6.126], [4.251, 1.66, 5.998], [3.813, 9.006, 9.463], [1.299, 2.472, 10.245], [7.354, 4.906, 11.863], [6.706, 8.83, 6.456], [8.045, 3.649, 6.152], [5.768, 9.103, 12.029], [6.284, 9.589, 17.666], [3.29, 5.213, 6.114], [9.068, 1.877, 15.747], [4.614, 5.123, 12.868], [4.926, 6.64, 9.398], [4.255, 1.27, 12.002], [5.519, 4.011, 9.312], [9.385, 0.493, 10.601], [9.938, 5.742, 11.924], [1.117, 7.121, 7.165], [7.655, 0.366, 13.648], [1.428, 1.684, 5.571], [7.371, 4.934, 5.324], [9.78, 4.975, 8.417], [1.646, 2.412, 11.861], [6.162, 5.963, 5.813], [6.855, 2.518, 6.175], [9.676, 9.382, 6.719], [8.59, 4.231, 7.592], [10.389, 1.69, 6.139], [5.258, 8.252, 9.266], [3.717, 4.89, 7.644], [0.492, 8.458, 6.474], [3.923, 3.726, 13.506], [8.945, 5.333, 9.731], [5.852, 2.435, 9.541], [9.601, 7.333, 12.086], [3.713, 9.052, 23.704], [1.877, 4.064, 19.14], [5.492, 3.794, 19.296], [7.149, 0.948, 19.892], [1.964, 2.651, 23.274], [1.964, 7.9, 23.272], [9.906, 8.752, 14.643], [7.216, 6.611, 23.641], [4.169, 7.626, 19.398], [3.713, 5.236, 22.174], [5.464, 7.9, 23.273], [3.933, 0.14, 19.834], [9.218, 10.494, 13.91], [6.831, 0.647, 14.999], [7.304, 5.472, 20.08], [0.218, 10.487, 22.173], [10.469, 7.715, 19.385], [2.313, 1.938, 15.003], [0.212, 3.802, 23.698], [5.463, 9.367, 21.884], [1.87, 0.799, 19.362], [5.322, 1.907, 19.528], [5.368, 5.741, 19.431], [9.123, 1.476, 19.489], [0.351, 1.632, 14.768], [8.406, 8.469, 15.914], [0.215, 6.612, 23.64], [3.715, 1.362, 23.646], [1.965, 4.116, 21.882], [7.138, 0.762, 16.961], [3.223, 2.029, 16.7], [8.966, 9.371, 21.88], [1.966, 1.389, 21.692], [8.967, 6.642, 21.686], [8.964, 2.649, 23.267], [0.215, 9.054, 23.698], [9.162, 6.098, 19.49], [7.211, 3.8, 23.693], [5.461, 1.388, 21.686], [7.215, 1.361, 23.637], [1.024, 5.5, 16.323], [2.044, 7.292, 19.609], [5.464, 6.639, 21.689], [9.877, 5.17, 17.66], [5.462, 2.65, 23.267], [8.963, 4.119, 21.879], [8.97, 1.391, 21.684], [0.214, 5.236, 22.172], [1.967, 6.638, 21.689], [7.214, 10.484, 22.171], [0.462, 2.597, 19.448], [3.714, 3.803, 23.7], [3.183, 2.467, 19.156], [7.213, 5.236, 22.172], [3.714, 10.485, 22.178], [0.442, 5.28, 20.122], [5.852, 6.706, 14.872], [5.489, 5.901, 17.429], [3.415, 5.278, 20.057], [1.92, 6.107, 18.076], [1.967, 9.364, 21.88], [8.965, 7.902, 23.269], [8.046, 7.255, 18.303], [3.714, 6.611, 23.644], [0.214, 1.361, 23.644], [5.462, 4.117, 21.878], [0.456, 7.636, 16.212], [7.215, 9.052, 23.697], [2.253, 3.944, 17.139], [0.422, 2.078, 12.848], [7.813, 4.978, 15.56], [2.132, 9.145, 18.612], [8.168, 2.665, 18.085], [4.232, 6.002, 15.857], [7.024, 9.565, 12.895], [0.111, 0.095, 20.077], [1.559, 1.172, 17.468], [2.109, 9.132, 16.406], [7.294, 6.761, 16.44], [8.924, 0.141, 17.947], [4.421, 9.221, 18.199], [4.699, 2.342, 13.161], [3.694, 10.477, 16.746], [8.93, 3.699, 16.522], [6.52, 6.186, 13.079], [5.153, 7.648, 12.51], [8.248, 7.323, 13.053], [2.504, 6.206, 14.729], [0.773, 10.115, 15.215], [9.485, 8.703, 17.831], [4.098, 4.012, 15.132], [0.18, 3.929, 15.407], [5.41, 1.734, 17.497], [3.11, 6.655, 12.71]]}, "structure_after_r2SCAN": {"cell_angstrom": [10.5, 10.5, 29.0], "elements": "O O O O O O O O O Si O O Si Si O Si Si Si O O O O O O O Si O O O O O Si O O O O O O O O O O Si Si Si O Si O O O Si O O O Si Si O O Si Si Si O Si O Si Si O O Si O Si Si O Hf O O Hf Hf Hf O O Hf Hf O O O O Hf O O O O Hf Hf Hf Hf Hf O O O O Hf Hf O O O Hf O Hf O O O Hf Hf O O Hf O O Hf O Hf O O O Hf Hf O O O O O O Hf O O O O O O O O O O O Sn O O O In In O Sn O O Sn Sn O O O O In O O O In", "tags": "0110111011010100010100100010011100100001110011011111110100010000010011112111221212211112112211111122211222221222112122222212122111112212221211111111111111111111111111", "positions_angstrom": [[2.528, 2.356, 7.838], [2.466, 7.472, 11.067], [9.486, 3.246, 11.104], [9.384, 2.866, 5.565], [2.897, 1.24, 11.909], [2.84, 3.839, 12.352], [4.041, 8.295, 16.259], [5.701, 1.542, 8.224], [5.165, 1.8, 10.712], [2.363, 8.403, 9.749], [9.777, 0.232, 5.835], [0.48, 8.062, 12.934], [1.121, 2.605, 8.612], [8.622, 1.886, 10.856], [4.651, 5.591, 5.296], [5.046, 5.304, 8.45], [5.757, 1.38, 6.611], [10.03, 9.647, 9.836], [10.267, 6.33, 7.651], [7.732, 1.618, 12.179], [6.161, 8.542, 7.953], [0.676, 4.146, 8.456], [6.194, 8.91, 10.385], [8.3, 8.687, 6.284], [2.06, 7.514, 8.436], [2.782, 2.344, 6.22], [4.87, 10.209, 12.362], [6.246, 7.569, 5.51], [6.214, 5.723, 7.418], [9.532, 8.337, 10.726], [1.171, 9.533, 9.857], [9.037, 4.793, 11.23], [2.756, 3.814, 5.532], [6.211, 10.37, 6.136], [7.567, 2.321, 9.717], [10.495, 1.789, 7.771], [9.468, 9.701, 8.29], [2.093, 6.323, 6.126], [4.251, 1.66, 5.998], [3.828, 9.044, 9.391], [1.439, 2.479, 10.211], [7.627, 4.894, 12.013], [6.706, 8.83, 6.456], [8.045, 3.649, 6.152], [5.949, 9.058, 11.966], [6.551, 9.564, 17.215], [3.29, 5.213, 6.114], [9.154, 2.244, 15.515], [4.919, 5.052, 13.017], [4.915, 6.647, 9.4], [4.499, 1.26, 12.064], [5.507, 4.012, 9.319], [9.517, 0.572, 10.481], [10.155, 5.815, 11.849], [1.117, 7.121, 7.165], [7.853, 0.438, 13.265], [1.428, 1.684, 5.571], [7.371, 4.934, 5.324], [9.78, 4.975, 8.417], [1.915, 2.521, 11.776], [6.162, 5.963, 5.813], [6.855, 2.518, 6.175], [9.676, 9.382, 6.719], [8.59, 4.231, 7.592], [10.389, 1.69, 6.139], [5.256, 8.267, 9.242], [3.717, 4.89, 7.644], [0.492, 8.458, 6.474], [4.029, 3.678, 13.617], [8.965, 5.381, 9.732], [5.973, 2.461, 9.502], [9.795, 7.398, 12.061], [4.146, 9.35, 23.314], [2.286, 4.336, 18.812], [5.894, 4.037, 18.891], [7.61, 1.188, 19.577], [2.397, 2.949, 22.884], [2.398, 8.198, 22.881], [10.211, 9.126, 14.384], [7.649, 6.909, 23.25], [4.492, 7.935, 19.115], [4.146, 5.534, 21.783], [5.898, 8.197, 22.882], [4.352, 0.45, 19.464], [9.426, 10.755, 13.584], [6.99, 0.725, 14.583], [7.714, 5.76, 19.701], [0.651, 10.784, 21.783], [10.918, 7.996, 19.099], [2.694, 2.589, 14.624], [0.645, 4.1, 23.307], [5.896, 9.664, 21.494], [2.238, 1.092, 18.873], [5.821, 2.133, 19.127], [5.77, 5.98, 19.147], [9.532, 1.861, 19.134], [0.659, 2.082, 14.736], [8.702, 9.178, 15.756], [0.648, 6.91, 23.25], [4.149, 1.66, 23.256], [2.398, 4.413, 21.492], [7.587, 0.713, 16.425], [3.606, 2.474, 16.402], [9.4, 9.668, 21.49], [2.4, 1.687, 21.302], [9.401, 6.939, 21.296], [9.397, 2.947, 22.877], [0.648, 9.351, 23.308], [9.538, 6.396, 19.085], [7.645, 4.098, 23.303], [5.894, 1.685, 21.296], [7.649, 1.658, 23.247], [1.291, 5.842, 15.987], [2.429, 7.546, 19.239], [5.897, 6.936, 21.298], [10.111, 5.696, 17.194], [5.896, 2.948, 22.877], [9.397, 4.416, 21.489], [9.403, 1.688, 21.294], [0.647, 5.533, 21.782], [2.4, 6.935, 21.298], [7.648, 10.782, 21.781], [0.998, 2.838, 19.175], [4.148, 4.101, 23.309], [3.624, 2.72, 18.563], [7.646, 5.533, 21.782], [4.148, 10.783, 21.787], [0.873, 5.585, 19.692], [6.007, 7.179, 14.77], [5.796, 6.317, 17.218], [3.82, 5.526, 19.684], [2.424, 6.418, 17.612], [2.4, 9.662, 21.49], [9.399, 8.2, 22.878], [8.489, 7.731, 18.063], [4.147, 6.908, 23.254], [0.648, 1.659, 23.253], [5.895, 4.415, 21.487], [0.763, 8.082, 15.964], [7.648, 9.349, 23.307], [2.33, 4.179, 16.832], [0.697, 2.337, 12.815], [7.905, 5.483, 15.252], [2.477, 9.468, 18.24], [8.882, 3.399, 18.047], [4.443, 6.371, 15.738], [7.326, 9.552, 12.613], [0.526, 0.389, 19.66], [1.763, 1.502, 16.944], [2.456, 9.61, 16.013], [7.363, 7.623, 16.32], [9.334, 0.54, 17.595], [4.696, 9.51, 17.894], [4.882, 2.325, 13.25], [4.03, 10.952, 16.552], [9.06, 4.14, 16.196], [6.93, 6.112, 13.374], [5.488, 7.545, 12.384], [8.549, 7.383, 13.149], [2.804, 6.336, 14.544], [1.108, 10.528, 14.802], [10.025, 9.118, 17.63], [4.482, 4.163, 15.233], [0.331, 4.247, 15.124], [6.134, 1.858, 17.175], [3.578, 6.49, 12.369]]}, "run_times": ["melt and quench of 2 cells with the learned potential PET-MAD, 64 runs (166 atoms): 2,500 to 6,075 s each on 4 vCPUs (AMD EPYC, Intel Xeon).", "r²SCAN relaxation, 127 runs (166 atoms): 131 to 1,155 s each on 16 vCPUs (AMD EPYC, Intel Xeon).", "HSE06 single point, 4 runs (166 atoms): 437 to 1,219 s each on 16 vCPUs (AMD EPYC, Intel Xeon)."]}